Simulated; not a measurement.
{"formula": "Zr6RuSi2", "space_group": "P-62m", "property": "Bader charges", "method": {"name": "r²SCAN, with Bader's analysis of the density", "program": "our DFT code", "known_error": "In our tests on over 100 crystals, our DFT code's and VASP's mean charges of an element differed by 0.01 e in the median, and by about 0.3 e at most, in perchlorates, where our DFT code's match a calculation with all the electrons."}, "notes": ["A Bader charge is not an oxidation state: in a salt it's usually smaller, and in an alloy it also counts how the atoms share the space.", "Our own script averages the atoms' charges, and gives any maximum of the density on a bond between two like atoms of a non-metal or metalloid to those atoms.", "Electrons between the atoms, as in an electride, count as an atom's unless the density has a maximum there."], "values": {"mean_charges_e": {"Zr": 1.05, "Ru": -2.35, "Si": -1.97}, "mean_basin_volumes_Å3": {"Zr": 16.9, "Ru": 25.5, "Si": 25.3}}, "structure": {"cell": {"a": 7.581, "c": 3.563}, "sites": [["Zr", "3f", 0.4136, 0, 0], ["Zr", "3g", 0.742, 0, 0.5], ["Ru", "1a", 0, 0, 0], ["Si", "2d", "1/3", "2/3", 0.5]], "relaxed_in": "r²SCAN", "starting_structure": "a calculated one from the Alexandria database"}, "ground_state": {"method": "r²SCAN", "program": "our DFT code", "energy_above_hull_meV_per_atom": 114, "magnetic_order": "none"}, "run_times": {"this_property": ["Our DFT code, r²SCAN single point with Bader charges (9 atoms, 686 k-points): 48 s on 4 vCPUs (Intel Xeon)."]}}